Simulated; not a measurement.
{"formula": "BaSrPd4Ge2", "space_group": "P-6m2", "property": "optical response and colour of a metal", "method": {"name": "r²SCAN", "program": "dft", "known_error": "In our tests on 21 metals, its reflectance near 633 nm missed the measured one by 4 percentage points in the median, but by 19 to 28 in copper, TiN and AuAl₂, and in an earlier test by 38 in VN."}, "notes": ["The spectrum is that of independent particles, without local fields or spin–orbit coupling. The free electrons' damping isn't calculated, but taken as 0.1 eV. The transitions between bands are smeared by 0.1 eV, and their lifetimes, which would smooth peaks and dips, are left out.", "A reflectance is a flat surface's at normal incidence, and the colour is that of its mirror reflection in daylight. They and ε are means over polarisations. The film is free-standing and has that mean ε, and the sunlight is AM1.5G. The sphere is far smaller than the wavelength, and a value for a range is a mean over photon energy.", "The lowest plasmon is taken as the first energy at which ε₁ rises through zero with an ε₂ under 2, or under 5 if that zero is sharp. The strongest peak of energy loss can lie far higher. Over 8 eV ε₁ often grazes zero, so the plasmon can be many eV wide, and another zero could have counted. Its energy hasn't been tested against measurement."], "structure": {"cell": {"a": 4.391, "c": 10.84}, "sites": [["Ba", "1a", 0, 0, 0], ["Sr", "1d", "1/3", "2/3", 0.5], ["Pd", "2g", 0, 0, 0.3043], ["Pd", "2h", "1/3", "2/3", 0.2121], ["Ge", "2i", "2/3", "1/3", 0.2583]], "relaxed_in": "r²SCAN", "starting_structure": "a calculated one from the Open Quantum Materials Database"}, "values": {"unscreened_plasma_energy_of_free_electrons_eV": 5.84, "least_unscreened_plasma_energy_over_polarisations_eV": 0.98, "polarisation_of_plasmon_and_onset": "across c", "lowest_plasmon_eV": 10.39, "interband_onset_eV": null, "reflectance_percent": {"450 nm": 40, "550 nm": 49, "633 nm": 54, "650 nm": 59}, "permittivity_at_633_nm": {"ε1": -3.3, "ε2": 8.4}, "interband_ε2": {"0.5 eV": 10, "0.75 eV": 4.4, "1 eV": 4.7, "1.25 eV": 5.5, "1.5 eV": 11, "2 eV": 8.2, "3 eV": 5.0, "5 eV": 5.7}, "plasmonic_quality_−ε1/ε2_at_633_nm": 0.39, "colour_CIELAB": {"L*": 75, "a*": 0, "b*": 10, "C*": 10}, "sunlight_absorbed_by_an_opaque_piece_percent": 39, "daylight_through_a_10_nm_film_percent": 48, "width_of_hyperbolic_range_eV": 0.78, "absorption_of_a_small_sphere_in_water_um2_per_um3": {"400 to 700 nm": 34, "700 to 1350 nm": 3.6}, "mean_interband_ε2_from_800_to_2500_nm": 6.2}, "ground_state": {"method": "r²SCAN", "program": "dft", "energy_above_hull_meV_per_atom": 60, "magnetic_order": "none"}, "notes_on_the_results": {"notes": ["The free electrons' plasma energy is 5.84 eV (7.1 across c and 1.0 along c). The plasmon is given for light polarised across c, where the crystal conducts best. That polarisation's ε₁ first rises through zero at 3.27 eV, but with an ε₂ of 4.4 that is too damped to count as a plasmon. With such a loss a zero counts only if its width is under a fifth of its energy, and this one's width is 1.29 eV. The lowest zero that is sharp, or has little loss, is the plasmon at 10.39 eV.", "Up to 8 eV, the mean ε₂ of the transitions between bands has local peaks of 11 at 1.6 eV and 6.9 at 4.4 eV. For light polarised across c, the ε₂ of the transitions between bands is already over 1 at 0.3 eV, the lowest energy that is looked at, so no onset is given. A clear window, in which it stays under 1 just above the plasmon, is looked for only where the plasmon lies under 5 eV.", "At 633 nm, depending on the polarisation, it reflects 56% across c and 48% along c, a contrast of 8 points.", "Between 0.5 and 5 eV, a small sphere of it in water absorbs with its most prominent peak at 3.04 eV, where its cross-section for each volume is 45 μm² per μm³ and ε is −1.5 + 4.7i for the polarisation that absorbs most. By 5 eV that cross-section has risen further, to 74. The sphere's plasmon needs ε₁ near −3.5 and a small ε₂.", "From 0.67 eV to 1.45 eV the crystal is hyperbolic: ε₁ is negative for one polarisation and positive for another, and in both larger in size than ε₂. The loss matters least at 0.80 eV, where ε is −73 + 15i across c and 9.7 + 2.0i along c. Its lower end is set by the positive ε₁, and just beyond it ε is 3.2 + 3.5i along c. Its upper end is set by the positive ε₁, and just beyond it ε is 21 + 21i along c."]}, "run_times": {"this_property": ["r²SCAN single point with independent-particle optics (8 atoms, 400 k-points, 144 bands, k·p interpolation between the k-points): 1.9 min on 4 vCPUs (AMD EPYC)."]}}